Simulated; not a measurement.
{"formula": "SmMo2SbO9", "space_group": "C2/c", "property": "Bader charges", "method": {"name": "r²SCAN, with Bader's analysis of the density", "program": "our DFT code", "known_error": "In our tests on ten compounds of lanthanides with 4f in the core, our DFT code's charge on the lanthanide was 0.03 to 0.08 e higher than VASP's, and no other element's differed by more."}, "notes": ["Sites are numbered by element in the order of the structure's list, and are given only where an element's atoms differ by 0.05 e or more.", "A Bader charge is not an oxidation state: in a salt it's usually smaller, and in an alloy it also counts how the atoms share the space.", "Our own script averages the atoms' charges, and gives any maximum of the density on a bond between two like atoms of a non-metal or metalloid to those atoms.", "The values leave out spin–orbit coupling.", "The remaining notes are on the crystal's structure and ground state.", "Sm is calculated as trivalent, with its 4f electrons held in the core, so their moment and levels are left out. Its PAW file is pslibrary's, regenerated with an added f projector that was set by agreement with VASP.", "Sm's empty 4f level may really lie below the conduction band, and narrow the gap.", "The gap in r²SCAN is usually too narrow, unless a real 4f level lies inside it.", "The ground state's values with spin–orbit coupling are our DFT code's without it, plus the changes that VASP finds in r²SCAN, since our DFT code can't add it with our PAW files that hold 4f electrons in the core."], "values": {"mean_charges_e": {"Sm": 2.35, "Mo": 2.75, "Sb": 2.02, "O": -1.1}, "charges_of_unlike_sites_e": {"O1": -1.3, "O2": -1.0, "O3": -1.07, "O4": -1.01, "O5": -1.07, "O6": -1.03, "O7": -1.06, "O8": -1.16, "O9": -1.16}, "mean_basin_volumes_Å3": {"Sm": 14.9, "Mo": 11.1, "Sb": 22.8, "O": 16.5}}, "structure": {"cell": {"a": 13.029, "b": 14.312, "c": 10.843, "beta": 123.77}, "sites": [["Sm", "4e", 0, 0.1249, 0.25], ["Sm", "4e", 0, 0.6729, 0.25], ["Mo", "8f", 0.1541, 0.1058, 0.0274], ["Mo", "8f", 0.247, 0.1877, 0.6969], ["Sb", "8f", 0.1347, 0.4843, 0.536], ["O", "8f", 0.0183, 0.4426, 0.6001], ["O", "8f", 0.0798, 0.0159, 0.9001], ["O", "8f", 0.0846, 0.2122, 0.9385], ["O", "8f", 0.1208, 0.262, 0.277], ["O", "8f", 0.1385, 0.0869, 0.1771], ["O", "8f", 0.1411, 0.1632, 0.5094], ["O", "8f", 0.18, 0.2672, 0.7556], ["O", "8f", 0.189, 0.4084, 0.9254], ["O", "8f", 0.2089, 0.4211, 0.1985]], "relaxed_in": "r²SCAN", "starting_structure": "a calculated one from the Materials Project"}, "ground_state": {"method": "r²SCAN", "program": "our DFT code", "energy_above_hull_meV_per_atom": 0, "magnetic_order_without_4f_moments": "none"}, "run_times": {"this_property": ["Our DFT code, r²SCAN single point with Bader charges (52 atoms, 48 k-points): 53 s on 16 vCPUs (AMD EPYC)."]}}